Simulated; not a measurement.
{"material": "amorphous Ta₅₄Si₁₈Hf₁₇Al₁₁ oxide", "nominal_atomic_percent": {"Al": 3.42, "Hf": 5.29, "O": 68.9, "Si": 5.6, "Ta": 16.8}, "how_its_cells_were_made": "The learned potential PET-MAD-S 1.6 cooled 6 melts of about 99 atoms (starting temperature 4100 to 4400 K) at 90 to 97 K/ps, with its pressure corrected to DFT's, to 45% of their starting temperature, and then to 300 K in a few ps. VASP, in r²SCAN+rVV10 without spin, then relaxed each glass's atoms and volume at 0 K. Springs kept the hot anions from pairing. So fast a quench leaves more disorder than a real glass has, and the composition may really crystallise or unmix.", "cell": "Number 5 of 6. One cell's values scatter about the glass's.", "atoms_in_the_cell": {"Al": 4, "Hf": 5, "O": 66, "Si": 5, "Ta": 16}, "structure": {"method": "A learned potential's quench, last relaxed in r²SCAN+rVV10 by our DFT code.", "cubic_cell_side_angstrom": 10.999, "positions_angstrom": {"Al": [[4.9, 0.74, 0.05], [4.68, 1.49, 4.58], [10.85, 10.43, 7.34], [3.42, 2.64, 7.77]], "Hf": [[6.54, 5.35, 2.12], [1.35, 5.17, 8.82], [9.06, 4.15, 7.49], [5.85, 5.17, 7.92], [0.56, 4.71, 1.41]], "O": [[9.49, 4.94, 1.74], [6.17, 3.56, 1.39], [9.47, 1.96, 3.56], [3.58, 1.78, 0.53], [6.38, 1.56, 10.67], [10.27, 4.69, 9.06], [5.05, 5.63, 9.7], [7.38, 6.1, 0.48], [1.86, 3.2, 2.06], [2.96, 3.92, 4.52], [7.16, 4.2, 6.69], [4.51, 10.93, 9.55], [4.74, 8.22, 9.34], [10.86, 2.56, 0.83], [1.71, 8.52, 2.5], [0.26, 4.83, 3.46], [1.61, 10.37, 7.3], [9.82, 9.14, 3.38], [9.52, 4.05, 5.3], [4.79, 5.88, 2.73], [6.1, 1.05, 3.29], [0.29, 0.2, 2.64], [8.15, 2.41, 8.16], [5.14, 3.08, 7.94], [6.04, 0.43, 7.37], [0.65, 8.47, 5.28], [4.28, 8.63, 3.14], [2.13, 10.45, 4.57], [8.02, 1.78, 1.77], [1.07, 0.41, 10.86], [4.01, 7.31, 0.64], [10.02, 8.84, 7.34], [5.08, 10.54, 1.29], [9.22, 6.34, 7.04], [4.2, 9.37, 6.97], [7.73, 5.09, 8.96], [3.5, 1.49, 6.37], [2.65, 6.47, 9.5], [9.57, 10.97, 0.4], [8.97, 7.41, 9.51], [2.47, 2.03, 9.11], [1.53, 4.07, 10.56], [4.68, 10.73, 4.79], [7.26, 9.43, 8.59], [4.5, 5.66, 6.46], [0.99, 2.3, 4.5], [8.18, 1.71, 5.57], [7.05, 9.28, 3.19], [6.55, 7.04, 7.54], [5.91, 2.56, 5.18], [9.84, 6.81, 4.69], [2.8, 6.67, 4.36], [10.62, 2.77, 7.09], [1.93, 6.03, 1.71], [10.65, 6.31, 10.96], [0.39, 7.1, 8.52], [10.36, 0.07, 8.86], [0.02, 8.98, 10.42], [7.96, 8.55, 5.82], [8.33, 3.47, 10.86], [10.49, 0.2, 5.81], [7.87, 6.56, 3.25], [1.18, 5.91, 6.54], [2.53, 4.13, 7.49], [3.41, 1.68, 3.46], [7.6, 4.1, 3.51]], "Si": [[10.57, 7.54, 9.87], [4.11, 6.89, 10.06], [2.26, 2.77, 3.56], [7.17, 2.59, 0.57], [10.76, 10.6, 10.32]], "Ta": [[8.37, 8.22, 4.05], [3.05, 10.63, 6.18], [6.71, 2.15, 7.06], [5.35, 9.77, 8.44], [10.0, 1.24, 1.74], [1.93, 2.14, 10.88], [3.31, 7.07, 2.41], [2.88, 5.38, 5.67], [5.36, 10.09, 3.04], [8.77, 5.3, 10.52], [8.09, 7.96, 7.75], [0.76, 9.55, 3.62], [10.84, 7.27, 6.47], [9.47, 5.15, 3.75], [10.37, 2.02, 5.43], [7.47, 2.24, 3.83]]}}, "density": {"method": "The volume that VASP's r²SCAN+rVV10 gave after the learned potential's quench.", "known_error": "It was 4% from the measured density (root mean square) in 45 oxide glasses and dense films.", "g_per_cm3": 6.35}, "thermal_conductivity": {"method": "Calculated by the harmonic theory of Allen and Feldman, in r²SCAN+rVV10 without spin, by our plane-wave PAW DFT code. That relaxed the cell's atoms again at its volume, to 0.003 eV/Å, and found its force constants by perturbation theory, at 500 eV and Γ. They were interpolated to 4×4×4 wavevectors, with the long-ranged forces of the Born charges. A mode's diffusivity sums its couplings to the others by the heat flux, and we gave that sum's delta function a Gaussian's standard deviation of 1.2 meV, which is four spacings of the lower half of the modes. The modes have Bose–Einstein statistics, and the structure is frozen at every temperature. Anharmonicity, the long free paths of sound waves, any electrons' heat and a film's interfaces are left out.", "known_error": "It usually reads low, and it failed its check on films. For about 55 bulk oxide glasses at room temperature, it gave a median 0.8 of the measured value, and 0.65 to 1.1 for eight in ten. About a quarter of those were measured as diffusivities, which we multiplied by our own heat capacities. For 19 oxide and nitride films the median was 0.8 too, but that range was 0.5 to 1.6, and it predicted the changes between one laboratory's films no better than assuming none. In–Zn and In–Ga–Zn oxides read 0.45 to 0.75, and no oxide of Hf or Zr could be checked. Other temperatures are nearly unchecked, and the cold values can be much lower still, as Si₃N₄'s was at 100 K.", "at_300_k_w_per_m_k": 0.635, "along_x_y_and_z_at_300_k_w_per_m_k": [0.682, 0.592, 0.632], "by_temperature_w_per_m_k": {"100 K": 0.333, "150 K": 0.447, "200 K": 0.528, "250 K": 0.589, "300 K": 0.635, "400 K": 0.698, "500 K": 0.736, "600 K": 0.761}}, "dielectric_response": {"method": "Perturbation theory in r²SCAN+rVV10 by our DFT code, on a shifted 2×2×2 mesh, with the ions' part from the harmonic modes at Γ. One soft mode can dominate that part in a cell.", "known_error": "These weren't themselves checked against measurements. In 356 oxide cells both constants were a median 2% above those of a method in VASP, whose static constant erred by about 25% against measured oxides. That one was 1.6 to 1.8 times too high for five of nine films with much La or Zr, and only 0.4 to 0.6 of the four highest measured constants, those of Nb₂O₅, SrTa₂O₆, LaLuO₃ and a bismuth borate.", "electronic_dielectric_constant": 3.59, "static_dielectric_constant": 11.4, "mean_born_charges_e": {"Al": 3.18, "Hf": 5.01, "O": -2.21, "Si": 3.8, "Ta": 5.57}}, "run_times": ["r²SCAN+rVV10 relaxation, perturbation theory with a field and Allen–Feldman sums in our DFT code (96 atoms): 606 s on 16 vCPUs (AMD EPYC)."]}